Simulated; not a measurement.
{"pair": "Mn–Ru", "atomic_numbers": [25, 44], "series": ["Short-range repulsion between Mn and another atom", "Short-range repulsion between Ru and another atom"], "about": "The energy of two neutral atoms as they're pushed together, over that of the separate atoms in the same method. It sets how an ion scatters and slows in plasma etching, sputtering and implantation. Each value is that of the lowest electronic state found with the nuclei at rest. A real collision can be too fast to stay in that state, and can eject electrons, and in a solid the neighbours change the last few eV.", "method": "All-electron calculations in PySCF, spin-unrestricted, with scalar relativity (spin-free X2C), Gaussian nuclei, density fitting and no spin–orbit coupling. The basis is Dyall's uncontracted all-electron triple-zeta one, to which we added even-tempered diffuse functions, and d and f functions in its gaps. It has no counterpoise correction. Of the functionals, r²SCAN is the main one, and only ωB97M-V has a term for dispersion.", "search": "At each distance r²SCAN searched the spins and the numbers of filled σ, π, δ and φ orbitals, in the like double-zeta basis, with real orbitals and the symmetry C2v. It moved one electron at a time, tried the neighbouring distances' configurations and orbitals, and tried opposite spins on the two atoms. The other methods ranked up to twelve of its configurations within 2 eV of its lowest, in that basis. Its own lowest few and each of theirs were then run in the triple-zeta basis, where each method gives its lowest. They all start from r²SCAN's orbitals, so they can miss a state that it puts higher or lacks, as where Hartree–Fock would part the two spins further, or slide into another of the same symmetry. No solution's stability was tested, so one may be a saddle point, and too high. For each free atom, up to eight within 2 eV were run in every method. A d-block atom was also run from every high-spin filling of its s and d orbitals, and of their hybrids. Under about 100 eV, Hartree–Fock then made a like search of its own for the pair, and gives the lower of its two results. MP2 and CCSD(T) weren't run on that search's states.", "correlated_methods": "CCSD(T) is unrestricted MP2 in the triple-zeta basis, plus the difference between CCSD(T) and MP2 in the double-zeta one, without its highest empty orbitals. For the pair it's the lowest over the configurations that are lowest in r²SCAN, ωB97M-V or MP2. A run with an amplitude over 0.6 has broken down, and isn't counted, for the pair or for an atom. CCSD(T) also needs the same Hartree–Fock determinant in both bases. So under 100 eV it isn't given where a jump in the difference between their MP2 correlation energies suggests otherwise, as at about 0.2% of points. MP2 and CCSD(T) correlate the outer 31 of the 69 electrons, and are given only at distances where a gap still lies between those and the rest. In MP2 tests of four heavy pairs that freeze shallow shells, that raised the repulsion by up to 4% at 20 to 110 eV, and by up to 16% at a few eV.", "formulas": "ZBL, Kr–C and Molière aren't calculations of this pair. They're the general screened Coulomb formulas that simulators of sputtering and implantation use, with the last two on Firsov's screening length, as in SDTrimSP's manual (Mutzke et al., report IPP 2019-02).", "numerical_checks": "A sample of 89 pairs was searched again, about twice as widely. Atoms with open d shells are the hardest to search, and there is one such atom in 39 of those pairs, and two in 14. Of the sample's 1845 distances, the second search was over 0.05 eV lower at 5 (at worst by 0.08 eV, for Mg–La at 2.2 Å, or 4% of its energy of 2.11 eV), and the first at 4 (at worst by 0.12 eV, for Br–Zr at 2 Å, or 7.1% of its energy of -1.67 eV). At 24 test geometries of 12 pairs, a much finer grid, exact integrals on the same density, and dropping fewer nearly dependent functions each moved r²SCAN's repulsion by at most 0.004 eV, and at most 0.7%.", "lab_check": "This sort of pair hasn't been checked against measurements, which we have only for pairs of noble gases. Pairs of noble gases missed our check against 26 curves of 14 pairs, which were fitted to the scattering of fast beams between 1954 and 1974, and mostly come from one review (Leonas, Sov. Phys. Usp. 15, 266 (1973)). At the middles of those curves, from 0.4 to 78 eV, r²SCAN's closest approach is off by a mean 5.4% (the mark was 5%, the signed mean is +3.7% and the worst 13%), CCSD(T)'s by 5.4% and the ZBL formula's by 9.7%. In its changes between pairs, of a mean 0.61 Å, r²SCAN is off by 21% (the mark was a third), with the right sign in 219 of the 222 over 0.1 Å.", "doubts": ["Some of these results are doubtful; see the notes after them."], "free_atoms_in_r²SCAN": {"Mn": {"spin": 5, "highest_filled_level_eV": -4.55}, "Ru": {"spin": 4, "highest_filled_level_eV": -4.29}}, "energies_eV": [{"distance_Å": 0.25, "r²SCAN": 11166.7, "LDA": 11140.9, "PBE0": 11160.6, "ωB97M-V": 11166.0, "Hartree–Fock": 11178.1, "ZBL": 11265.4, "Kr–C": 11004.9, "Molière": 11049.6}, {"distance_Å": 0.3, "r²SCAN": 7236.8, "LDA": 7216.6, "PBE0": 7232.6, "ωB97M-V": 7236.5, "Hartree–Fock": 7247.1, "MP2": 7242.2, "CCSD(T)": 7243.4, "ZBL": 7285.5, "Kr–C": 7158.0, "Molière": 7454.1}, {"distance_Å": 0.35, "r²SCAN": 4843.9, "LDA": 4827.7, "PBE0": 4841.3, "ωB97M-V": 4844.1, "Hartree–Fock": 4853.8, "MP2": 4847.1, "CCSD(T)": 4848.8, "ZBL": 4919.4, "Kr–C": 4849.3, "Molière": 5261.7}, {"distance_Å": 0.4, "r²SCAN": 3376.7, "LDA": 3362.9, "PBE0": 3374.9, "ωB97M-V": 3377.1, "Hartree–Fock": 3386.9, "MP2": 3379.0, "CCSD(T)": 3381.1, "ZBL": 3435.6, "Kr–C": 3389.3, "Molière": 3834.0}, {"distance_Å": 0.45, "r²SCAN": 2414.9, "LDA": 2402.6, "PBE0": 2413.2, "ωB97M-V": 2415.3, "Hartree–Fock": 2423.6, "MP2": 2417.0, "CCSD(T)": 2418.5, "ZBL": 2465.2, "Kr–C": 2428.9, "Molière": 2858.2}, {"distance_Å": 0.5, "r²SCAN": 1769.8, "LDA": 1759.0, "PBE0": 1768.4, "ωB97M-V": 1770.4, "Hartree–Fock": 1778.0, "MP2": 1771.7, "CCSD(T)": 1773.1, "ZBL": 1808.5, "Kr–C": 1777.2, "Molière": 2167.0}, {"distance_Å": 0.6, "r²SCAN": 985.7, "LDA": 977.6, "PBE0": 984.9, "ωB97M-V": 986.4, "Hartree–Fock": 993.0, "MP2": 986.6, "CCSD(T)": 988.1, "ZBL": 1025.1, "Kr–C": 1000.4, "Molière": 1290.7}, {"distance_Å": 0.7, "r²SCAN": 532.5, "LDA": 526.6, "PBE0": 532.1, "ωB97M-V": 533.2, "Hartree–Fock": 538.1, "MP2": 532.2, "CCSD(T)": 533.8, "ZBL": 612.3, "Kr–C": 593.3, "Molière": 794.2}, {"distance_Å": 0.8, "r²SCAN": 296.7, "LDA": 292.1, "PBE0": 296.7, "ωB97M-V": 297.5, "Hartree–Fock": 302.8, "MP2": 295.9, "CCSD(T)": 297.9, "ZBL": 380.2, "Kr–C": 365.8, "Molière": 499.8}, {"distance_Å": 0.9, "r²SCAN": 171.4, "LDA": 167.1, "PBE0": 171.5, "ωB97M-V": 172.1, "Hartree–Fock": 178.4, "MP2": 170.0, "CCSD(T)": 172.5, "ZBL": 243.3, "Kr–C": 232.2, "Molière": 319.6}, {"distance_Å": 1.0, "r²SCAN": 100.5, "LDA": 96.52, "PBE0": 100.8, "ωB97M-V": 101.4, "Hartree–Fock": 108.4, "MP2": 98.64, "CCSD(T)": 101.6, "ZBL": 159.6, "Kr–C": 150.8, "Molière": 207.0}, {"distance_Å": 1.1, "r²SCAN": 58.65, "LDA": 54.8, "PBE0": 59.18, "ωB97M-V": 59.64, "Hartree–Fock": 67.45, "MP2": 55.96, "CCSD(T)": 59.67, "ZBL": 106.9, "Kr–C": 99.54, "Molière": 135.5}, {"distance_Å": 1.2, "r²SCAN": 33.37, "LDA": 29.56, "PBE0": 34.1, "ωB97M-V": 34.46, "Hartree–Fock": 43.07, "MP2": 30.02, "CCSD(T)": 34.32, "ZBL": 72.99, "Kr–C": 66.59, "Molière": 89.39}, {"distance_Å": 1.3, "r²SCAN": 18.29, "LDA": 14.39, "PBE0": 19.19, "ωB97M-V": 19.53, "Hartree–Fock": 28.66, "MP2": 14.15, "CCSD(T)": 19.24, "ZBL": 50.67, "Kr–C": 45.01, "Molière": 59.4}, {"distance_Å": 1.4, "r²SCAN": 9.524, "LDA": 5.664, "PBE0": 10.4, "ωB97M-V": 10.71, "Hartree–Fock": 20.22, "MP2": 6.56, "CCSD(T)": 10.45, "ZBL": 35.73, "Kr–C": 30.67, "Molière": 39.7}, {"distance_Å": 1.5, "r²SCAN": 4.535, "LDA": 0.756, "PBE0": 5.551, "ωB97M-V": 5.844, "Hartree–Fock": 14.86, "MP2": 1.004, "CCSD(T)": 5.419, "ZBL": 25.56, "Kr–C": 21.04, "Molière": 26.67}, {"distance_Å": 1.6, "r²SCAN": 1.701, "LDA": -1.785, "PBE0": 2.977, "ωB97M-V": 3.337, "Hartree–Fock": 10.79, "MP2": 2.957, "CCSD(T)": 2.71, "ZBL": 18.52, "Kr–C": 14.51, "Molière": 18.0}, {"distance_Å": 1.8, "r²SCAN": -0.531, "LDA": -3.714, "PBE0": 0.546, "ωB97M-V": 0.946, "Hartree–Fock": 5.553, "MP2": 1.031, "CCSD(T)": 0.617, "ZBL": 10.07, "Kr–C": 6.996, "Molière": 8.29}, {"distance_Å": 2.0, "r²SCAN": -1.638, "LDA": -3.574, "PBE0": -0.771, "ωB97M-V": -0.458, "Hartree–Fock": 3.064, "MP2": -0.429, "CCSD(T)": -0.586, "ZBL": 5.694, "Kr–C": 3.42, "Molière": 3.866}], "closest_approach": {"about": "The turning point of a head-on collision with that energy in the centre-of-mass frame, by interpolating each method's energies.", "values": [{"energy_eV": 1, "distance_Å": {"r²SCAN": 1.644, "LDA": 1.493, "PBE0": 1.752, "ωB97M-V": 1.794, "MP2": 1.804, "CCSD(T)": 1.753, "ZBL": 2.679, "Kr–C": 2.35, "Molière": 2.361}, "formulas'_errors_in_%_of_r²SCAN's_distance": {"ZBL": 63.0, "Kr–C": 43.0, "Molière": 43.6}, "of_the_methods_but_Hartree–Fock": {"spread_in_%_of_r²SCAN's_distance": 18.9, "against_ZBL": "all stop the atoms closer together"}}, {"energy_eV": 3, "distance_Å": {"r²SCAN": 1.546, "LDA": 1.446, "PBE0": 1.599, "ωB97M-V": 1.619, "MP2": 1.441, "CCSD(T)": 1.585, "ZBL": 2.239, "Kr–C": 2.037, "Molière": 2.067}, "formulas'_errors_in_%_of_r²SCAN's_distance": {"ZBL": 44.8, "Kr–C": 31.8, "Molière": 33.7}, "of_the_methods_but_Hartree–Fock": {"spread_in_%_of_r²SCAN's_distance": 11.5, "against_ZBL": "all stop the atoms closer together"}}, {"energy_eV": 10, "distance_Å": {"r²SCAN": 1.393, "LDA": 1.343, "PBE0": 1.406, "ωB97M-V": 1.411, "Hartree–Fock": 1.623, "MP2": 1.35, "CCSD(T)": 1.407, "ZBL": 1.802, "Kr–C": 1.702, "Molière": 1.751}, "formulas'_errors_in_%_of_r²SCAN's_distance": {"ZBL": 29.4, "Kr–C": 22.2, "Molière": 25.7}, "of_the_methods_but_Hartree–Fock": {"spread_in_%_of_r²SCAN's_distance": 4.9, "against_ZBL": "all stop the atoms closer together"}}, {"energy_eV": 30, "distance_Å": {"r²SCAN": 1.218, "LDA": 1.198, "PBE0": 1.223, "ωB97M-V": 1.225, "Hartree–Fock": 1.288, "MP2": 1.2, "CCSD(T)": 1.224, "ZBL": 1.452, "Kr–C": 1.406, "Molière": 1.47}, "formulas'_errors_in_%_of_r²SCAN's_distance": {"ZBL": 19.2, "Kr–C": 15.4, "Molière": 20.7}, "of_the_methods_but_Hartree–Fock": {"spread_in_%_of_r²SCAN's_distance": 2.2, "against_ZBL": "all stop the atoms closer together"}}, {"energy_eV": 100, "distance_Å": {"r²SCAN": 1.001, "LDA": 0.994, "PBE0": 1.002, "ωB97M-V": 1.003, "Hartree–Fock": 1.017, "MP2": 0.998, "CCSD(T)": 1.003, "ZBL": 1.117, "Kr–C": 1.099, "Molière": 1.173}, "formulas'_errors_in_%_of_r²SCAN's_distance": {"ZBL": 11.6, "Kr–C": 9.8, "Molière": 17.2}, "of_the_methods_but_Hartree–Fock": {"spread_in_%_of_r²SCAN's_distance": 0.9, "against_ZBL": "all stop the atoms closer together"}}, {"energy_eV": 300, "distance_Å": {"r²SCAN": 0.798, "LDA": 0.795, "PBE0": 0.798, "ωB97M-V": 0.799, "Hartree–Fock": 0.802, "MP2": 0.798, "CCSD(T)": 0.799, "ZBL": 0.852, "Kr–C": 0.843, "Molière": 0.914}, "formulas'_errors_in_%_of_r²SCAN's_distance": {"ZBL": 6.8, "Kr–C": 5.6, "Molière": 14.6}, "of_the_methods_but_Hartree–Fock": {"spread_in_%_of_r²SCAN's_distance": 0.4, "against_ZBL": "all stop the atoms closer together"}}, {"energy_eV": 1000, "distance_Å": {"r²SCAN": 0.598, "LDA": 0.596, "PBE0": 0.597, "ωB97M-V": 0.598, "Hartree–Fock": 0.599, "MP2": 0.598, "CCSD(T)": 0.598, "ZBL": 0.605, "Kr–C": 0.6, "Molière": 0.652}, "formulas'_errors_in_%_of_r²SCAN's_distance": {"ZBL": 1.2, "Kr–C": 0.4, "Molière": 9.1}, "of_the_methods_but_Hartree–Fock": {"spread_in_%_of_r²SCAN's_distance": 0.3, "against_ZBL": "all stop the atoms closer together"}}, {"energy_eV": 3000, "distance_Å": {"r²SCAN": 0.4172, "LDA": 0.4166, "PBE0": 0.4171, "ωB97M-V": 0.4173, "Hartree–Fock": 0.4177, "MP2": 0.4173, "CCSD(T)": 0.4174, "ZBL": 0.42, "Kr–C": 0.4179, "Molière": 0.4415}, "formulas'_errors_in_%_of_r²SCAN's_distance": {"ZBL": 0.7, "Kr–C": 0.2, "Molière": 5.8}, "of_the_methods_but_Hartree–Fock": {"spread_in_%_of_r²SCAN's_distance": 0.2, "against_ZBL": "all stop the atoms closer together"}}]}, "momentum_transfer_cross_section": {"about": "The classical scattering integral of 1 − cos θ over the impact area, at that energy in the centre-of-mass frame, by our own quadrature. A calculated curve counts only where it's positive, so the pair's attraction is left out. The nuclear stopping is the energy that the moving atom loses to one at rest, integrated over the impact area, and so is that area times half its loss in a head-on collision. It's for the elements' mean masses, and leaves out electronic stopping.", "values": [{"energy_eV": 100, "area_Å²": {"r²SCAN": 3.58, "LDA": 3.53, "PBE0": 3.58, "ωB97M-V": 3.59, "MP2": 3.54, "CCSD(T)": 3.59, "ZBL": 4.6, "Kr–C": 4.42, "Molière": 4.96}, "formulas'_errors_in_%_of_r²SCAN's_area": {"ZBL": 28.2, "Kr–C": 23.4, "Molière": 38.5}, "nuclear_stopping": {"Mn on Ru": {"energy_in_the_laboratory_eV": 154, "eV_Å²": {"r²SCAN": 252.0, "ZBL": 324.0}}, "Ru on Mn": {"energy_in_the_laboratory_eV": 284, "eV_Å²": {"r²SCAN": 464.0, "ZBL": 595.0}}}}, {"energy_eV": 300, "area_Å²": {"r²SCAN": 2.35, "LDA": 2.33, "PBE0": 2.34, "ωB97M-V": 2.35, "MP2": 2.35, "CCSD(T)": 2.35, "ZBL": 2.75, "Kr–C": 2.69, "Molière": 3.13}, "formulas'_errors_in_%_of_r²SCAN's_area": {"ZBL": 17.1, "Kr–C": 14.4, "Molière": 33.2}, "nuclear_stopping": {"Mn on Ru": {"energy_in_the_laboratory_eV": 463, "eV_Å²": {"r²SCAN": 496.0, "ZBL": 581.0}}, "Ru on Mn": {"energy_in_the_laboratory_eV": 852, "eV_Å²": {"r²SCAN": 912.0, "ZBL": 1070.0}}}}, {"energy_eV": 1000, "area_Å²": {"r²SCAN": 1.36, "LDA": 1.35, "PBE0": 1.35, "ωB97M-V": 1.36, "MP2": 1.36, "CCSD(T)": 1.36, "ZBL": 1.44, "Kr–C": 1.42, "Molière": 1.68}, "formulas'_errors_in_%_of_r²SCAN's_area": {"ZBL": 6.2, "Kr–C": 4.5, "Molière": 24.0}, "nuclear_stopping": {"Mn on Ru": {"energy_in_the_laboratory_eV": 1544, "eV_Å²": {"r²SCAN": 955.0, "ZBL": 1010.0}}, "Ru on Mn": {"energy_in_the_laboratory_eV": 2840, "eV_Å²": {"r²SCAN": 1760.0, "ZBL": 1870.0}}}}, {"energy_eV": 3000, "area_Å²": {"r²SCAN": 0.719, "LDA": 0.717, "PBE0": 0.719, "ωB97M-V": 0.719, "MP2": 0.72, "CCSD(T)": 0.72, "ZBL": 0.727, "Kr–C": 0.719, "Molière": 0.83}, "formulas'_errors_in_%_of_r²SCAN's_area": {"ZBL": 1.1, "Kr–C": -0.1, "Molière": 15.4}, "nuclear_stopping": {"Mn on Ru": {"energy_in_the_laboratory_eV": 4631, "eV_Å²": {"r²SCAN": 1520.0, "ZBL": 1540.0}}, "Ru on Mn": {"energy_in_the_laboratory_eV": 8519, "eV_Å²": {"r²SCAN": 2800.0, "ZBL": 2830.0}}}}]}, "electronic_states": {"about": "In r²SCAN. The screening is the energy as a share of the bare nuclei's repulsion. The spin is the excess of electrons with one spin over those with the other, or 2S. Where S² is well over S(S + 1), the determinant mixes several spin states, and its spin needn't be the true ground state's. Other methods' spins are given where their lowest configuration's differs. A dipole is positive if the second atom's end is. The next configuration's energy is over the lowest's, and is given only where one that was run lies within 1 eV. It has to differ in its numbers of σ, π, δ or φ electrons, or of doubly filled orbitals.", "values": [{"distance_Å": 0.25, "screening": 0.176, "electrons": "28 σ, 28 π, 12 δ, 1 φ", "spin": 1, "S²": 0.75, "highest_filled_level_eV": -2.8, "dipole_D": -0.62, "starts_tried": 8}, {"distance_Å": 0.3, "screening": 0.137, "electrons": "29 σ, 28 π, 12 δ", "spin": 1, "S²": 0.76, "highest_filled_level_eV": -4.25, "dipole_D": 0.93, "starts_tried": 6}, {"distance_Å": 0.35, "screening": 0.107, "electrons": "29 σ, 28 π, 12 δ", "spin": 1, "S²": 0.76, "highest_filled_level_eV": -3.89, "dipole_D": 0.45, "starts_tried": 6}, {"distance_Å": 0.4, "screening": 0.0853, "electrons": "29 σ, 28 π, 12 δ", "spin": 1, "S²": 0.76, "highest_filled_level_eV": -3.55, "dipole_D": 0.1, "starts_tried": 6}, {"distance_Å": 0.45, "screening": 0.0686, "electrons": "29 σ, 28 π, 12 δ", "spin": 1, "S²": 0.76, "highest_filled_level_eV": -3.65, "dipole_D": 0.03, "next_configuration_eV": 0.48, "starts_tried": 15}, {"distance_Å": 0.5, "screening": 0.0559, "electrons": "29 σ, 28 π, 12 δ", "spin": 1, "S²": 0.76, "highest_filled_level_eV": -3.66, "dipole_D": 0.39, "spin_in_other_methods": {"Hartree–Fock": 3}, "next_configuration_eV": 0.41, "starts_tried": 20}, {"distance_Å": 0.6, "screening": 0.0373, "electrons": "30 σ, 29 π, 10 δ", "spin": 3, "S²": 3.91, "highest_filled_level_eV": -3.87, "dipole_D": -0.55, "spin_in_other_methods": {"Hartree–Fock": 5}, "next_configuration_eV": 0.25, "starts_tried": 20}, {"distance_Å": 0.7, "screening": 0.0235, "electrons": "30 σ, 30 π, 9 δ", "spin": 3, "S²": 3.79, "highest_filled_level_eV": -4.1, "dipole_D": -0.6, "next_configuration_eV": 0.09, "starts_tried": 23}, {"distance_Å": 0.8, "screening": 0.015, "electrons": "30 σ, 30 π, 9 δ", "spin": 3, "S²": 3.82, "highest_filled_level_eV": -4.19, "dipole_D": -0.48, "next_configuration_eV": 0.29, "starts_tried": 26}, {"distance_Å": 0.9, "screening": 0.00974, "electrons": "30 σ, 29 π, 10 δ", "spin": 3, "S²": 3.77, "highest_filled_level_eV": -3.26, "dipole_D": -0.86, "next_configuration_eV": 0.09, "starts_tried": 22}, {"distance_Å": 1.0, "screening": 0.00634, "electrons": "30 σ, 29 π, 10 δ", "spin": 3, "S²": 3.79, "highest_filled_level_eV": -3.48, "dipole_D": -0.86, "next_configuration_eV": 0.21, "starts_tried": 21}, {"distance_Å": 1.1, "screening": 0.00407, "electrons": "30 σ, 29 π, 10 δ", "spin": 3, "S²": 3.86, "highest_filled_level_eV": -3.45, "dipole_D": -0.56, "next_configuration_eV": 0.03, "starts_tried": 18}, {"distance_Å": 1.2, "screening": 0.00253, "electrons": "31 σ, 28 π, 10 δ", "spin": 3, "S²": 3.76, "highest_filled_level_eV": -3.67, "dipole_D": -0.25, "next_configuration_eV": 0.15, "starts_tried": 36}, {"distance_Å": 1.3, "screening": 0.0015, "electrons": "31 σ, 28 π, 10 δ", "spin": 3, "S²": 3.77, "highest_filled_level_eV": -3.72, "dipole_D": -0.22, "spin_in_other_methods": {"LDA": 1, "PBE0": 1, "ωB97M-V": 1, "Hartree–Fock": 1, "MP2": 1}, "next_configuration_eV": 0.01, "starts_tried": 39}, {"distance_Å": 1.4, "screening": 0.000842, "electrons": "30 σ, 28 π, 11 δ", "spin": 1, "S²": 0.83, "highest_filled_level_eV": -2.4, "dipole_D": -0.29, "spin_in_other_methods": {"Hartree–Fock": 3}, "next_configuration_eV": 0.03, "starts_tried": 40}, {"distance_Å": 1.5, "screening": 0.000429, "electrons": "30 σ, 28 π, 11 δ", "spin": 1, "S²": 0.8, "highest_filled_level_eV": -2.67, "dipole_D": -0.11, "spin_in_other_methods": {"Hartree–Fock": 3}, "next_configuration_eV": 0.06, "starts_tried": 40}, {"distance_Å": 1.6, "screening": 0.000172, "electrons": "30 σ, 29 π, 10 δ", "spin": 3, "S²": 3.89, "highest_filled_level_eV": -3.41, "dipole_D": 0.36, "spin_in_other_methods": {"LDA": 1, "ωB97M-V": 1, "MP2": 1}, "next_configuration_eV": 0.21, "starts_tried": 44}, {"distance_Å": 1.8, "screening": -6.03e-05, "electrons": "30 σ, 30 π, 9 δ", "spin": 3, "S²": 4.99, "highest_filled_level_eV": -3.94, "dipole_D": 0.33, "next_configuration_eV": 0.01, "starts_tried": 48}, {"distance_Å": 2.0, "screening": -0.000207, "electrons": "30 σ, 30 π, 9 δ", "spin": 3, "S²": 5.41, "highest_filled_level_eV": -4.1, "dipole_D": -0.11, "next_configuration_eV": 0.41, "starts_tried": 46}]}, "convergence_with_the_basis": [{"distance_Å": 0.4, "r²SCAN_eV": {"double_zeta": 3416.3, "triple_zeta": 3376.7, "quadruple_zeta": 3371.1}, "triple_over_quadruple_in_%": 0.2}, {"distance_Å": 0.8, "r²SCAN_eV": {"double_zeta": 302.1, "triple_zeta": 296.7, "quadruple_zeta": 295.7}, "triple_over_quadruple_in_%": 0.4}, {"distance_Å": 1.2, "r²SCAN_eV": {"double_zeta": 34.4, "triple_zeta": 33.37, "quadruple_zeta": 33.22}, "triple_over_quadruple_in_%": 0.5}, {"distance_Å": 1.5, "r²SCAN_eV": {"double_zeta": 4.846, "triple_zeta": 4.535, "quadruple_zeta": 4.5}, "triple_over_quadruple_in_%": 0.8}], "against_VASP": {"about": "How close VASP's PAW files can come. These are other runs than those above: r²SCAN without spin and with Fermi smearing of 0.3 eV, for the pair and its atoms, so that both codes treat spin and occupations alike. The values are free energies. VASP had its PBE-made files, a cubic box of 11 Å and the stated cutoff. Its error is against PySCF with all electrons, and includes those of its frozen cores, its overlapping spheres, its cutoff and its box, and that of PySCF's basis. The box's reached 3.5% in tests with Cs, at 3 eV. VASP's error is given as a percentage only where the all-electron repulsion is over 3 eV. A null is a run that didn't converge or finish, as VASP's may not where its spheres overlap far.", "values": [{"distance_Å": 0.9, "all_electrons_eV": 165.0, "VASP_eV": {"Mn and Ru at 400 eV": 34.99, "Mn_pv and Ru_pv at 400 eV": 170.3, "Mn_sv_GW and Ru_sv_GW at 900 eV": 233.6}, "error_in_%": {"Mn and Ru at 400 eV": -78.8, "Mn_pv and Ru_pv at 400 eV": 3.2, "Mn_sv_GW and Ru_sv_GW at 900 eV": 41.6}}, {"distance_Å": 1.0, "all_electrons_eV": 94.25, "VASP_eV": {"Mn and Ru at 400 eV": 11.31, "Mn_pv and Ru_pv at 400 eV": 91.82, "Mn_sv_GW and Ru_sv_GW at 900 eV": 124.4}, "error_in_%": {"Mn and Ru at 400 eV": -88.0, "Mn_pv and Ru_pv at 400 eV": -2.6, "Mn_sv_GW and Ru_sv_GW at 900 eV": 32.0}}, {"distance_Å": 1.1, "all_electrons_eV": 52.36, "VASP_eV": {"Mn and Ru at 400 eV": -0.5, "Mn_pv and Ru_pv at 400 eV": 48.62, "Mn_sv_GW and Ru_sv_GW at 900 eV": 64.02}, "error_in_%": {"Mn and Ru at 400 eV": -101.0, "Mn_pv and Ru_pv at 400 eV": -7.1, "Mn_sv_GW and Ru_sv_GW at 900 eV": 22.3}}, {"distance_Å": 1.2, "all_electrons_eV": 27.03, "VASP_eV": {"Mn and Ru at 400 eV": -4.976, "Mn_pv and Ru_pv at 400 eV": 25.49, "Mn_sv_GW and Ru_sv_GW at 900 eV": 31.58}, "error_in_%": {"Mn and Ru at 400 eV": -118.4, "Mn_pv and Ru_pv at 400 eV": -5.7, "Mn_sv_GW and Ru_sv_GW at 900 eV": 16.8}}, {"distance_Å": 1.3, "all_electrons_eV": 11.88, "VASP_eV": {"Mn and Ru at 400 eV": -5.851, "Mn_pv and Ru_pv at 400 eV": 12.82, "Mn_sv_GW and Ru_sv_GW at 900 eV": 13.67}, "error_in_%": {"Mn and Ru at 400 eV": -149.3, "Mn_pv and Ru_pv at 400 eV": 8.0, "Mn_sv_GW and Ru_sv_GW at 900 eV": 15.1}}, {"distance_Å": 1.4, "all_electrons_eV": 3.082, "VASP_eV": {"Mn and Ru at 400 eV": -5.724, "Mn_pv and Ru_pv at 400 eV": 5.253, "Mn_sv_GW and Ru_sv_GW at 900 eV": 3.748}, "error_in_%": {"Mn and Ru at 400 eV": -285.7, "Mn_pv and Ru_pv at 400 eV": 70.4, "Mn_sv_GW and Ru_sv_GW at 900 eV": 21.6}}, {"distance_Å": 1.5, "all_electrons_eV": -1.806, "VASP_eV": {"Mn and Ru at 400 eV": -5.779, "Mn_pv and Ru_pv at 400 eV": 0.431, "Mn_sv_GW and Ru_sv_GW at 900 eV": -1.553}}, {"distance_Å": 1.6, "all_electrons_eV": -4.365, "VASP_eV": {"Mn and Ru at 400 eV": -6.042, "Mn_pv and Ru_pv at 400 eV": -2.643, "Mn_sv_GW and Ru_sv_GW at 900 eV": -4.244}}, {"distance_Å": 1.8, "all_electrons_eV": -6.013, "VASP_eV": {"Mn and Ru at 400 eV": -6.312, "Mn_pv and Ru_pv at 400 eV": -5.425, "Mn_sv_GW and Ru_sv_GW at 900 eV": -5.964}}, {"distance_Å": 2.0, "all_electrons_eV": null, "VASP_eV": {"Mn and Ru at 400 eV": -5.827, "Mn_pv and Ru_pv at 400 eV": -5.626, "Mn_sv_GW and Ru_sv_GW at 900 eV": -5.721}}, {"distance_Å": 2.2, "all_electrons_eV": null, "VASP_eV": {"Mn and Ru at 400 eV": -4.932, "Mn_pv and Ru_pv at 400 eV": -4.875, "Mn_sv_GW and Ru_sv_GW at 900 eV": -4.888}}]}, "notes_on_the_results": {"doubts": ["At 0.6, 1.4, 1.5 Å a coupled-cluster amplitude is over 0.25, so one determinant describes the pair poorly, and MP2 and CCSD(T) are less sure there.", "At 1.2, 1.3, 1.4, 1.5 Å MP2 is over 1.5 eV and over 10% from CCSD(T), so its second order isn't enough there."]}, "run_times": ["a free atom's levels in PySCF, in r²SCAN and then Hartree–Fock, to choose its frozen core, 2 runs (1 atoms): 7 to 31 s each on 16 vCPUs (AMD EPYC).", "all-electron runs of a free atom in PySCF: a search of its configurations in r²SCAN, and then LDA, PBE0, ωB97M-V, Hartree–Fock, MP2 and CCSD(T), 2 runs (1 atoms): 37 to 129 s each on 16 vCPUs (AMD EPYC).", "all-electron runs of the pair at each distance in PySCF: a search of its configurations in r²SCAN, and then LDA, PBE0, ωB97M-V, Hartree–Fock, MP2 and CCSD(T) (2 atoms): 8,982 s on 32 vCPUs (AMD EPYC).", "a search of the pair's configurations, in all-electron Hartree–Fock in PySCF (2 atoms): 2,306 s on 16 vCPUs (AMD EPYC).", "all-electron runs of a free atom in PySCF, from each high-spin filling of its s and d orbitals: r²SCAN, LDA, PBE0, ωB97M-V, Hartree–Fock, MP2 and CCSD(T), 2 runs (1 atoms): 79 to 512 s each on 16 vCPUs (AMD EPYC, Intel Xeon).", "all-electron r²SCAN single points without spin in PySCF, of the pair and its atoms (2 atoms): 226 s on 16 vCPUs (AMD EPYC)."]}